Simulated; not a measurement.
{"formula": "La2WO6", "space_group": "Pmn2_1", "property": "point defect", "of": {"defect": "La on W's site", "site": ["W", "2a", 0, 0.2492, 0.5205]}, "method": {"name": "r²SCAN supercell at one k-point, searched from several starting structures in PBEsol, relaxed in VASP, given its energies by single points in our DFT code, corrected for its size, and set against HSE06's band edges", "program": "VASP 6.6.1 for the supercells' structures, with our DFT code for their energies, our DFT code for the band edges and the permittivity, our DFT code for the search for higher spins, and pydefect 0.10.1 for the correction", "known_error": "This sort of defect wasn't checked systematically, but donors' levels deeper than 0.1 eV were 0.4 eV from measured ones on average, and anion vacancies' 0.6 eV; formation energies were 0.5 eV off for Schottky and Frenkel pairs, nearly all in halides, and a like calculation of neutral oxygen vacancies was 0.8 eV off. All those tests but the oxygen vacancies' had VASP's energies for the supercells, and not our DFT code's. For those energies the cells weren't relaxed again in our DFT code, which would usually change the energies only slightly."}, "notes": ["Where La has a partly filled d or f shell, its levels are less sure, since r²SCAN misplaces such a shell.", "The remaining notes are on the crystal's structure and ground state.", "A real form can lie above another if it is made at high pressure or temperature. DFT can also misrank two forms, as r²SCAN puts rutile above anatase, and hcp Co above bcc.", "In a wide-gap oxide of Ti, V, Nb, Ta, Mo or W, the gap in r²SCAN is typically 0 to 15% below the measured edge of absorption, by our tests."], "caution": "Some of these results are doubtful; see the notes after them.", "values": {"host_band_gap_eV": 4.34, "stable_charges": [0, -1, -3], "further_charges_may_be_stable": true, "transition_levels": [{"charges": "0/-1", "above_valence_band_eV": 1.41, "below_conduction_band_eV": 2.93}, {"charges": "-1/-3", "above_valence_band_eV": 1.87, "below_conduction_band_eV": 2.47}], "formation_energy_with_fermi_level_at_valence_band_top_eV": {"0": 4.2, "-1": 5.6, "-2": 7.6, "-3": 9.34}, "formation_energy_with_fermi_level_in_mid_gap_eV": 2.84, "growth_for_these_energies": {"favours_the_defect": "most", "chemical_potentials_from_elements_at_0_K_eV": {"La": -7.64, "W": -7.52}, "in_equilibrium_with": ["O₂ gas at 1000 K and 1 bar", "solid La₆WO₁₂ from the Materials Project"]}, "opposite_growth": {"chemical_potentials_from_elements_at_0_K_eV": {"La": -4.63, "W": 0.0}, "in_equilibrium_with": ["elemental W", "solid La₂W₂O₉ (structure by analogy)"], "adds_to_formation_energy_eV": 4.51}, "unpaired_electrons": {"0": 1, "-1": 0, "-3": 0}}, "structure": {"cell": {"a": 16.578, "b": 8.89, "c": 5.529}, "sites": [["La", "2a", 0, 0.0371, 0], ["La", "2a", 0, 0.7106, 0.4158], ["La", "4b", 0.1598, 0.0059, 0.5065], ["La", "4b", 0.1811, 0.3411, 0.0371], ["W", "2a", 0, 0.2492, 0.5205], ["W", "4b", 0.1682, 0.7299, 0.989], ["O", "2a", 0, 0.0077, 0.5414], ["O", "2a", 0, 0.4482, 0.5373], ["O", "4b", 0.0794, 0.2117, 0.2743], ["O", "4b", 0.0837, 0.2139, 0.7565], ["O", "4b", 0.0957, 0.874, 0.17], ["O", "4b", 0.0996, 0.7709, 0.7283], ["O", "4b", 0.1108, 0.5828, 0.1494], ["O", "4b", 0.2296, 0.572, 0.8593], ["O", "4b", 0.2416, 0.798, 0.231], ["O", "4b", 0.2449, 0.8608, 0.7701]], "relaxed_in": "r²SCAN", "starting_structure": "a measured one from the Crystallography Open Database"}, "ground_state": {"method": "r²SCAN", "program": "our DFT code", "energy_above_hull_meV_per_atom": 7, "magnetic_order": "none"}, "notes_on_the_results": {"notes": ["Charges from +1 to −3 were calculated, in a supercell of 108 atoms whose images lie 10.5 Å apart. There, at one mean-value k-point, away from Γ, VASP relaxed 16 defect structures with PBEsol, and then, with r²SCAN, the best at each charge that the defect held. A relaxation stops, often at its first step in the second functional, once it is predicted to gain under 4 meV more in the first or 8 meV in the second, and that gain is counted. One that runs out of steps may have up to 50 meV left. The size correction (after Kumagai and Oba) uses a static permittivity of 18 to 25 by axis. Of two sites it is on the one that is lowest at a charge of −3, by 0.25 eV in PBEsol. Its other charges were started only there, and on another site its levels may differ.", "Aligned by the mean electrostatic potential, HSE06's valence-band top lies 0.70 eV below r²SCAN's, and its conduction-band bottom 0.43 eV above r²SCAN's, whose gap is 3.21 eV with the supercell's settings. These values leave out spin–orbit coupling, which narrows the ground state's gap by 0.04 eV. Unless it is said below, a deep level stays put while those edges move, so its depth changes by that edge's shift.", "The formation energies and levels are from single points in our DFT code with r²SCAN, at the same k-point, on the structures that VASP relaxed: the perfect cell's and the defect's at charges of +1, 0, −1, −2 and −3. The elements' energies are our DFT code's too, as the chemical potentials are. The structures, the spins, the orbitals that decide which states count and the relaxation that follows a capture are VASP's. So are r²SCAN's own gap and band edges above.", "The level (−1/−3) takes more than one electron at once (negative U), and there the charge −2 lies 0.13 eV higher.", "At a charge of −3, it has 5 O at 2.15 to 2.40 Å, where W had 6 O at 1.77 to 2.15 Å (of which 1 O is now 2.88 Å away), and lies 0.5 Å off the site, and one O atom has moved 1.0 Å away from the defect's site. At a charge of −1, it has 5 O at 2.25 to 2.40 Å, where W had 6 O at 1.77 to 2.15 Å (of which 1 O is now 2.85 Å away), and lies 0.7 Å off the site, and one O atom has moved 2.1 Å off its site. At a charge of 0, with one unpaired electron and 89% of the atoms' spin on two O, it has 5 O at 2.19 to 2.55 Å, where W had 6 O at 1.77 to 2.15 Å (of which 1 O is now 2.89 Å away), and lies 0.8 Å off the site, and one O atom has moved 1.9 Å off its site. At a charge of +1, with two unpaired electrons and 90% of the atoms' spin on four O, it has 5 O at 2.18 to 2.57 Å, where W had 6 O at 1.77 to 2.15 Å (of which 1 O is now 2.91 Å away), and lies 0.9 Å off the site, and one O atom has moved 1.9 Å off its site.", "Where a closed shell's last filled and first empty orbitals lay close in energy and were at least partly localised, our DFT code relaxed it in r²SCAN both without spin and as a triplet. For the charge of +1, where they lay 0.04 eV apart, the triplet was then relaxed in VASP too, and there it lies 0.96 eV lower than the closed shell, and so takes its place. No state with opposed spins and no net moment was sought.", "At a charge of −1 the defect can capture an electron from the conduction-band bottom, which frees 2.34 eV. Its luminescence isn't settled, since with the atoms held the charge of −2 didn't stay on the defect, so these numbers are only for information. The atoms then rearrange, by 10.9 amu^½ Å in mass-weighted distance, and give 2.31 eV to phonons, so the emission peaks at 0.03 eV. An atom moves by 1.5 Å or more, so that distance is too long if a like site lies nearer. By the forces that set off that motion, the phonons' mean energy is 12 meV, and so the Huang–Rhys factor is 186. That makes the band 0.40 eV wide at half its height in the cold, and 0.82 eV at 300 K. The two states' parabolas cross 0.00 eV up, which is the classical barrier to capture without light. Any error in HSE06's gap passes into these energies. This capture is at the level (−1/−2), 2.00 eV above the valence-band top and 2.34 eV below the conduction-band bottom. That isn't among the levels above, since the state at a charge of −2 misses being stable by 0.13 eV where it comes nearest. In that state, with one unpaired electron and 63% of the atoms' spin on one O, it has 5 O at 2.17 to 2.37 Å, where W had 6 O at 1.77 to 2.15 Å (of which 1 O is now 2.68 Å away), and lies 0.5 Å off the site, and one O atom has moved 1.0 Å away from the defect's site.", "At a charge of +1, but for the move of the valence-band top to HSE06's, holes are bound hardly more deeply than in the perfect crystal, if at all, and may lie on the host. So that charge isn't counted. Whether a charge more positive than 0 is stable isn't known, since that turns on an energy that this method can't give.", "These numbers aren't settled, and are only for information. With the Fermi level at the valence-band top, the formation energy came out at 3.01 eV at a charge of +1. Counted from the valence-band top, the runs put the level (+1/0) at 1.18 eV.", "O₂ is taken as no richer than at 1000 K and 1 bar, and all else is at 0 K. With the Fermi level less than 1.22 eV below the conduction-band bottom its energy is below zero, so it would form until it had pushed the Fermi level back.", "Each charge's spin was chosen in PBEsol, unless a triplet was run as above, and at a k-point that splits degenerate levels, so a higher one may be the true one. This La has no valence electron left to give once the defect's charge is −3, so at −1 the further holes are on the host's atoms, some of which may have formed a new bond. Only the nearest neighbours are listed, so longer bonds may be left out. In such a compound of W, HSE06's gap may be too wide as well as too narrow, and the levels' depths err with it. The edges' error also passes into the formation energies of charged states, and of those with a shallow or localised carrier.", "The remaining notes are on the crystal's structure and ground state.", "The crystal lies 7 meV per atom above another structure of this formula, one from the Materials Project in space group P2_12_12_1."]}, "run_times": {"this_property": ["Our DFT code, r²SCAN single point, 7 runs: from 43 s (54 atoms, 12 k-points) to 3.4 min (108 atoms, 1 k-point, charged cell) on 4 vCPUs, summing to 15 min.", "Our DFT code, HSE06 single point with band energies (54 atoms, 8 k-points, bands at 2 k-points): 6.3 min on 32 vCPUs (AMD EPYC).", "Our DFT code, r²SCAN single point with band energies (54 atoms, 30 k-points, bands at 4 k-points): 30 s on 16 vCPUs (AMD EPYC).", "Our DFT code, r²SCAN DFPT Γ-point phonons, permittivity and Born charges with their ground state (54 atoms, 12 k-points, further k-points of its own for the field's response): 8.0 min on 16 vCPUs (AMD EPYC).", "pydefect, finite-size charge corrections, 21 runs: 2 to 4 s each on 4 vCPUs, summing to 53 s.", "Our DFT code, r²SCAN relaxation of a supercell's atoms, to compare its spins (108 atoms, 1 k-point, 4 steps): 2.5 min on 4 vCPUs (Intel Xeon).", "Our DFT code, r²SCAN relaxation of a supercell's atoms, to compare its spins (108 atoms, 1 k-point, spin-polarised, 9 steps): 5.5 min on 16 vCPUs (Intel Xeon).", "Its runs, timed or not, include those on the perfect crystal, and any on an element, but not those behind its hull of competing phases."]}}